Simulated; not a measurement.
{"formula": "AgPdV2S4", "space_group": "P-3m1", "property": "magnetic moments under pressure", "method": {"name": "r²SCAN, from cells of slightly less and more volume with the shape and atoms relaxed, at 0 K", "program": "dft", "known_error": "In our tests of r²SCAN on three strongly magnetic metals, the net moment's fall with pressure was within 12% of the measured one in two of them, but three times too small in YFe₂, and in 29 crystals whose d ln m/d ln V was 1 or more, another meta-GGA found no magnetic order in half, and typically differed by a factor of two in the rest."}, "notes": ["The remaining notes are on the crystal's structure and ground state.", "Without a U, r²SCAN can turn an insulating sulfide or selenide with moments into a metal, as r²SCAN did GaV₄S₈ in our tests, though most such metals had no gap in HSE06 either.", "r²SCAN can give a metal moments that are too large, or that the real one lacks, and can choose the wrong order."], "caution": "The crystal's structure or ground state is in some doubt; see the notes after the results.", "values": {"log_moment_slope_with_log_volume": null, "hydrostatic_bulk_modulus_GPa": 66.2}, "structure": {"cell": {"a": 3.185, "c": 15.158}, "sites": [["Ag", "1a", 0, 0, 0], ["Pd", "1b", 0, 0, 0.5], ["V", "2d", "1/3", "2/3", 0.2538], ["S", "2c", 0, 0, 0.1586], ["S", "2c", 0, 0, 0.3493]], "relaxed_in": "r²SCAN", "starting_structure": "a calculated one from the Open Quantum Materials Database"}, "ground_state": {"method": "r²SCAN", "program": "dft", "energy_above_hull_meV_per_atom": 78, "magnetic_order": "antiferromagnetic", "kind_of_order_is_decided_in_this_method": false}, "notes_on_the_results": {"notes": ["With 0.5% less and more volume (steps of 0.005 in ln V), and the shape and atoms relaxed, in the same magnetic order, the pressure changes by +0.338 and −0.324 GPa, which is a bulk modulus of 66.2 GPa. Each 1% of volume changes a by 0.48% and c by 0.04%.", "The usual steps of 2%, with a looser tolerance on the forces, were set aside, since a cell's spin density had fallen by over half, or doubled. That may be the crystal's own response, in which case these results hold only for small changes of volume, or it may be numerical, as where a run ends in a higher electronic state.", "The three cells that give the values were all relaxed in the DFT code. The run times, inputs and messages also cover those of the larger steps.", "The remaining notes are on the crystal's structure and ground state.", "The magnetic order is undecided, since the lowest states are too close to rank with confidence.", "In its magnetic order, a distortion shifts atoms by up to 0.02 Å, which is averaged out in the structure that is given."]}, "run_times": {"this_property": ["r²SCAN relaxation in a fixed cell, 8 runs (16 atoms, 384 k-points, spin-polarised): from 58 s (2 steps) to 1.8 min (4 steps) on 16 vCPUs (AMD EPYC), summing to 10 min.", "r²SCAN relaxation in a fixed cell, 3 runs (16 atoms, 384 k-points, spin-polarised): from 50 s (1 step) to 2.1 min (2 steps) on 16 vCPUs (Intel Xeon), summing to 4.4 min.", "Together these used 3.9 vCPU-hours."]}}